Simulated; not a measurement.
{"series": "A molecule breaks one of a surface atom's bonds (the proton's relay: none; the surface: Ge(100)-(2×1), with one I on each dimer atom; the site: 1; the bond: to *GeI (a dimer bond); the atom's end groups: I; the atom's bonds to the solid: 3)", "what_changes": "the etchant", "about": "These values are gathered from the members' own records, and the series may have further members that aren't given here. A pair of members is compared in the methods that have both. The methods disagree on it if two put it in opposite orders, each by more than any stated margin, and it's otherwise too close to tell if one is within that margin. Signs are counted likewise. A percentage is null where the mean size is within the margin. Agreement between methods doesn't show that they're right.", "quantities": [{"quantity": "the barrier from the lowest earlier minimum on the surface to the saddle, in eV", "methods_and_checks": [{"for": ["Cl₂"], "about": "Plane-wave PAW DFT on slabs in the DFT code, with no zero-point terms. A learned potential proposed the structures, r²SCAN+rVV10 converged them, and any other method is a single point on those. Where 17 saddles from the same search were set against experiments, mostly for small molecules on silicon and metals, r²SCAN+rVV10's energy from the gas was off by 0.38 eV on average (70% of their mean size), and too low in 16. Against seven measured activation energies of eliminations from silanes, halodisilanes and germanes in the gas, r²SCAN+rVV10 with zero-point terms was off by 0.18 eV on average (8%), and missed our mark on the changes between like reactions (0.28 eV off, or about 100% of their mean size). On those molecules ωB97M-V (7%) and CCSD(T) (5%) met our marks. The highest step of one atom's removal didn't predict the measured activation energies of eight whole etches of Si and SiO₂, and missed our mark. Three of those, all by halogens or their atoms, had a stage for which no path to a stable product was found, and the other five were off by 0.8 eV on average (about 80%). RPBE has no dispersion term, so can put a state that dispersion binds, as it does a large adsorbed molecule, far too high. The methods' agreement is therefore also counted without it."}, {"for": ["HF", "H₂O"], "about": "Plane-wave PAW DFT on slabs in the DFT code, with no zero-point terms. A learned potential proposed the structures, r²SCAN+rVV10 converged them, and any other method is a single point on those. Where 17 saddles from the same search were set against experiments, mostly for small molecules on silicon and metals, r²SCAN+rVV10's energy from the gas was off by 0.38 eV on average (70% of their mean size), and too low in 16. Against seven measured activation energies of eliminations from silanes, halodisilanes and germanes in the gas, r²SCAN+rVV10 with zero-point terms was off by 0.18 eV on average (8%), and missed our mark on the changes between like reactions (0.28 eV off, or about 100% of their mean size). On those molecules ωB97M-V (7%) and CCSD(T) (5%) met our marks. The highest step of one atom's removal didn't predict the measured activation energies of eight whole etches of Si and SiO₂, and missed our mark. Three of those, all by halogens or their atoms, had a stage for which no path to a stable product was found, and the other five were off by 0.8 eV on average (about 80%). RPBE has no dispersion term, so can put a state that dispersion binds, as it does a large adsorbed molecule, far too high. The methods' agreement is therefore also counted without it. A value “on a cluster” is a hybrid's on the slab, corrected to the named method on a cluster that is cut from it, and so isn't independent of that hybrid's."}], "members": [{"member": "Cl₂", "note": "No path was found. A search for the etchant's first reaction there has a record of its own."}, {"member": "HF", "note": "Its own record lists a doubt.", "r²SCAN+rVV10": 2.24, "HSE06-D3(BJ)": 2.35, "rev-vdW-DF2": 2.05, "RPBE": 2.23, "ωB97M-V on a cluster": 2.41}, {"member": "H₂O", "r²SCAN+rVV10": 2.2, "HSE06-D3(BJ)": 2.31, "rev-vdW-DF2": 2.08, "RPBE": 2.25, "ωB97M-V on a cluster": 2.4}], "agreement": {"margin": 0.03, "all methods but RPBE and ωB97M-V on a cluster": {"on_each_member's_sign": {"agree": 2, "disagree": 0}, "on_each_pair's_order": {"agree": 0, "disagree": 0, "too_close_to_tell": 1}}, "all methods": {"on_each_member's_sign": {"agree": 2, "disagree": 0}, "on_each_pair's_order": {"agree": 0, "disagree": 0, "too_close_to_tell": 1}}, "HSE06-D3(BJ) against r²SCAN+rVV10": {"on_each_member's_sign": {"agree": 2, "disagree": 0}, "on_each_pair's_order": {"agree": 1, "disagree": 0}, "mean_difference": 0.11, "mean_absolute_difference_as_percent_of_the_mean_size": 5.0, "mean_absolute_difference_in_changes_between_members_as_percent_of_their_mean_size": 0.0}, "rev-vdW-DF2 against r²SCAN+rVV10": {"on_each_member's_sign": {"agree": 2, "disagree": 0}, "on_each_pair's_order": {"agree": 0, "disagree": 0, "too_close_to_tell": 1}, "mean_difference": -0.155, "mean_absolute_difference_as_percent_of_the_mean_size": 7.0, "mean_absolute_difference_in_changes_between_members_as_percent_of_their_mean_size": 175.0}, "RPBE against r²SCAN+rVV10": {"on_each_member's_sign": {"agree": 2, "disagree": 0}, "on_each_pair's_order": {"agree": 0, "disagree": 0, "too_close_to_tell": 1}, "mean_difference": 0.02, "mean_absolute_difference_as_percent_of_the_mean_size": 1.4, "mean_absolute_difference_in_changes_between_members_as_percent_of_their_mean_size": 150.0}, "ωB97M-V on a cluster against r²SCAN+rVV10": {"on_each_member's_sign": {"agree": 2, "disagree": 0}, "on_each_pair's_order": {"agree": 0, "disagree": 0, "too_close_to_tell": 1}, "mean_difference": 0.185, "mean_absolute_difference_as_percent_of_the_mean_size": 8.3, "mean_absolute_difference_in_changes_between_members_as_percent_of_their_mean_size": 75.0}}}, {"quantity": "the largest rise on the whole way from the reactants to the products, any desorption included, in eV", "methods_and_checks": [{"for": ["Cl₂"], "about": "Plane-wave PAW DFT on slabs in the DFT code, with no zero-point terms. A learned potential proposed the structures, r²SCAN+rVV10 converged them, and any other method is a single point on those. Where 17 saddles from the same search were set against experiments, mostly for small molecules on silicon and metals, r²SCAN+rVV10's energy from the gas was off by 0.38 eV on average (70% of their mean size), and too low in 16. Against seven measured activation energies of eliminations from silanes, halodisilanes and germanes in the gas, r²SCAN+rVV10 with zero-point terms was off by 0.18 eV on average (8%), and missed our mark on the changes between like reactions (0.28 eV off, or about 100% of their mean size). On those molecules ωB97M-V (7%) and CCSD(T) (5%) met our marks. The highest step of one atom's removal didn't predict the measured activation energies of eight whole etches of Si and SiO₂, and missed our mark. Three of those, all by halogens or their atoms, had a stage for which no path to a stable product was found, and the other five were off by 0.8 eV on average (about 80%). RPBE has no dispersion term, so can put a state that dispersion binds, as it does a large adsorbed molecule, far too high. The methods' agreement is therefore also counted without it."}, {"for": ["HF", "H₂O"], "about": "Plane-wave PAW DFT on slabs in the DFT code, with no zero-point terms. A learned potential proposed the structures, r²SCAN+rVV10 converged them, and any other method is a single point on those. Where 17 saddles from the same search were set against experiments, mostly for small molecules on silicon and metals, r²SCAN+rVV10's energy from the gas was off by 0.38 eV on average (70% of their mean size), and too low in 16. Against seven measured activation energies of eliminations from silanes, halodisilanes and germanes in the gas, r²SCAN+rVV10 with zero-point terms was off by 0.18 eV on average (8%), and missed our mark on the changes between like reactions (0.28 eV off, or about 100% of their mean size). On those molecules ωB97M-V (7%) and CCSD(T) (5%) met our marks. The highest step of one atom's removal didn't predict the measured activation energies of eight whole etches of Si and SiO₂, and missed our mark. Three of those, all by halogens or their atoms, had a stage for which no path to a stable product was found, and the other five were off by 0.8 eV on average (about 80%). RPBE has no dispersion term, so can put a state that dispersion binds, as it does a large adsorbed molecule, far too high. The methods' agreement is therefore also counted without it. A value “on a cluster” is a hybrid's on the slab, corrected to the named method on a cluster that is cut from it, and so isn't independent of that hybrid's."}], "members": [{"member": "Cl₂", "note": "No path was found. A search for the etchant's first reaction there has a record of its own."}, {"member": "HF", "note": "Its own record lists a doubt.", "r²SCAN+rVV10": 2.24, "HSE06-D3(BJ)": 2.35, "rev-vdW-DF2": 2.05, "RPBE": 2.47, "ωB97M-V on a cluster": 2.41}, {"member": "H₂O", "r²SCAN+rVV10": 2.2, "HSE06-D3(BJ)": 2.31, "rev-vdW-DF2": 2.08, "RPBE": 2.57, "ωB97M-V on a cluster": 2.4}], "agreement": {"margin": 0.03, "all methods but RPBE and ωB97M-V on a cluster": {"on_each_member's_sign": {"agree": 2, "disagree": 0}, "on_each_pair's_order": {"agree": 0, "disagree": 0, "too_close_to_tell": 1}}, "all methods": {"on_each_member's_sign": {"agree": 2, "disagree": 0}, "on_each_pair's_order": {"agree": 0, "disagree": 1}}, "HSE06-D3(BJ) against r²SCAN+rVV10": {"on_each_member's_sign": {"agree": 2, "disagree": 0}, "on_each_pair's_order": {"agree": 1, "disagree": 0}, "mean_difference": 0.11, "mean_absolute_difference_as_percent_of_the_mean_size": 5.0, "mean_absolute_difference_in_changes_between_members_as_percent_of_their_mean_size": 0.0}, "rev-vdW-DF2 against r²SCAN+rVV10": {"on_each_member's_sign": {"agree": 2, "disagree": 0}, "on_each_pair's_order": {"agree": 0, "disagree": 0, "too_close_to_tell": 1}, "mean_difference": -0.155, "mean_absolute_difference_as_percent_of_the_mean_size": 7.0, "mean_absolute_difference_in_changes_between_members_as_percent_of_their_mean_size": 175.0}, "RPBE against r²SCAN+rVV10": {"on_each_member's_sign": {"agree": 2, "disagree": 0}, "on_each_pair's_order": {"agree": 0, "disagree": 1}, "mean_difference": 0.3, "mean_absolute_difference_as_percent_of_the_mean_size": 13.5, "mean_absolute_difference_in_changes_between_members_as_percent_of_their_mean_size": 350.0}, "ωB97M-V on a cluster against r²SCAN+rVV10": {"on_each_member's_sign": {"agree": 2, "disagree": 0}, "on_each_pair's_order": {"agree": 0, "disagree": 0, "too_close_to_tell": 1}, "mean_difference": 0.185, "mean_absolute_difference_as_percent_of_the_mean_size": 8.3, "mean_absolute_difference_in_changes_between_members_as_percent_of_their_mean_size": 75.0}}}, {"quantity": "the saddle's energy from the gas, in eV", "methods_and_checks": [{"for": ["Cl₂"], "about": "Plane-wave PAW DFT on slabs in the DFT code, with no zero-point terms. A learned potential proposed the structures, r²SCAN+rVV10 converged them, and any other method is a single point on those. Where 17 saddles from the same search were set against experiments, mostly for small molecules on silicon and metals, r²SCAN+rVV10's energy from the gas was off by 0.38 eV on average (70% of their mean size), and too low in 16. Against seven measured activation energies of eliminations from silanes, halodisilanes and germanes in the gas, r²SCAN+rVV10 with zero-point terms was off by 0.18 eV on average (8%), and missed our mark on the changes between like reactions (0.28 eV off, or about 100% of their mean size). On those molecules ωB97M-V (7%) and CCSD(T) (5%) met our marks. The highest step of one atom's removal didn't predict the measured activation energies of eight whole etches of Si and SiO₂, and missed our mark. Three of those, all by halogens or their atoms, had a stage for which no path to a stable product was found, and the other five were off by 0.8 eV on average (about 80%). RPBE has no dispersion term, so can put a state that dispersion binds, as it does a large adsorbed molecule, far too high. The methods' agreement is therefore also counted without it."}, {"for": ["HF", "H₂O"], "about": "Plane-wave PAW DFT on slabs in the DFT code, with no zero-point terms. A learned potential proposed the structures, r²SCAN+rVV10 converged them, and any other method is a single point on those. Where 17 saddles from the same search were set against experiments, mostly for small molecules on silicon and metals, r²SCAN+rVV10's energy from the gas was off by 0.38 eV on average (70% of their mean size), and too low in 16. Against seven measured activation energies of eliminations from silanes, halodisilanes and germanes in the gas, r²SCAN+rVV10 with zero-point terms was off by 0.18 eV on average (8%), and missed our mark on the changes between like reactions (0.28 eV off, or about 100% of their mean size). On those molecules ωB97M-V (7%) and CCSD(T) (5%) met our marks. The highest step of one atom's removal didn't predict the measured activation energies of eight whole etches of Si and SiO₂, and missed our mark. Three of those, all by halogens or their atoms, had a stage for which no path to a stable product was found, and the other five were off by 0.8 eV on average (about 80%). RPBE has no dispersion term, so can put a state that dispersion binds, as it does a large adsorbed molecule, far too high. The methods' agreement is therefore also counted without it. A value “on a cluster” is a hybrid's on the slab, corrected to the named method on a cluster that is cut from it, and so isn't independent of that hybrid's."}], "members": [{"member": "Cl₂", "note": "No path was found. A search for the etchant's first reaction there has a record of its own."}, {"member": "HF", "note": "Its own record lists a doubt.", "r²SCAN+rVV10": 1.95, "HSE06-D3(BJ)": 2.16, "rev-vdW-DF2": 1.87, "RPBE": 2.47, "ωB97M-V on a cluster": 2.19}, {"member": "H₂O", "r²SCAN+rVV10": 1.88, "HSE06-D3(BJ)": 2.01, "rev-vdW-DF2": 1.84, "RPBE": 2.57, "ωB97M-V on a cluster": 2.08}], "agreement": {"margin": 0.03, "all methods but RPBE and ωB97M-V on a cluster": {"on_each_member's_sign": {"agree": 2, "disagree": 0}, "on_each_pair's_order": {"agree": 0, "disagree": 0, "too_close_to_tell": 1}}, "all methods": {"on_each_member's_sign": {"agree": 2, "disagree": 0}, "on_each_pair's_order": {"agree": 0, "disagree": 1}}, "HSE06-D3(BJ) against r²SCAN+rVV10": {"on_each_member's_sign": {"agree": 2, "disagree": 0}, "on_each_pair's_order": {"agree": 1, "disagree": 0}, "mean_difference": 0.17, "mean_absolute_difference_as_percent_of_the_mean_size": 8.9, "mean_absolute_difference_in_changes_between_members_as_percent_of_their_mean_size": 114.3}, "rev-vdW-DF2 against r²SCAN+rVV10": {"on_each_member's_sign": {"agree": 2, "disagree": 0}, "on_each_pair's_order": {"agree": 0, "disagree": 0, "too_close_to_tell": 1}, "mean_difference": -0.06, "mean_absolute_difference_as_percent_of_the_mean_size": 3.1, "mean_absolute_difference_in_changes_between_members_as_percent_of_their_mean_size": 57.1}, "RPBE against r²SCAN+rVV10": {"on_each_member's_sign": {"agree": 2, "disagree": 0}, "on_each_pair's_order": {"agree": 0, "disagree": 1}, "mean_difference": 0.605, "mean_absolute_difference_as_percent_of_the_mean_size": 31.6, "mean_absolute_difference_in_changes_between_members_as_percent_of_their_mean_size": 242.9}, "ωB97M-V on a cluster against r²SCAN+rVV10": {"on_each_member's_sign": {"agree": 2, "disagree": 0}, "on_each_pair's_order": {"agree": 1, "disagree": 0}, "mean_difference": 0.22, "mean_absolute_difference_as_percent_of_the_mean_size": 11.5, "mean_absolute_difference_in_changes_between_members_as_percent_of_their_mean_size": 57.1}}}, {"quantity": "the adsorption energy, in eV", "methods_and_checks": [{"for": ["Cl₂"], "about": "Plane-wave PAW DFT on slabs in the DFT code, with no zero-point terms. A learned potential proposed the structures, r²SCAN+rVV10 converged them, and any other method is a single point on those. Where 17 saddles from the same search were set against experiments, mostly for small molecules on silicon and metals, r²SCAN+rVV10's energy from the gas was off by 0.38 eV on average (70% of their mean size), and too low in 16. Against seven measured activation energies of eliminations from silanes, halodisilanes and germanes in the gas, r²SCAN+rVV10 with zero-point terms was off by 0.18 eV on average (8%), and missed our mark on the changes between like reactions (0.28 eV off, or about 100% of their mean size). On those molecules ωB97M-V (7%) and CCSD(T) (5%) met our marks. The highest step of one atom's removal didn't predict the measured activation energies of eight whole etches of Si and SiO₂, and missed our mark. Three of those, all by halogens or their atoms, had a stage for which no path to a stable product was found, and the other five were off by 0.8 eV on average (about 80%). RPBE has no dispersion term, so can put a state that dispersion binds, as it does a large adsorbed molecule, far too high. The methods' agreement is therefore also counted without it."}, {"for": ["HF", "H₂O"], "about": "Plane-wave PAW DFT on slabs in the DFT code, with no zero-point terms. A learned potential proposed the structures, r²SCAN+rVV10 converged them, and any other method is a single point on those. Where 17 saddles from the same search were set against experiments, mostly for small molecules on silicon and metals, r²SCAN+rVV10's energy from the gas was off by 0.38 eV on average (70% of their mean size), and too low in 16. Against seven measured activation energies of eliminations from silanes, halodisilanes and germanes in the gas, r²SCAN+rVV10 with zero-point terms was off by 0.18 eV on average (8%), and missed our mark on the changes between like reactions (0.28 eV off, or about 100% of their mean size). On those molecules ωB97M-V (7%) and CCSD(T) (5%) met our marks. The highest step of one atom's removal didn't predict the measured activation energies of eight whole etches of Si and SiO₂, and missed our mark. Three of those, all by halogens or their atoms, had a stage for which no path to a stable product was found, and the other five were off by 0.8 eV on average (about 80%). RPBE has no dispersion term, so can put a state that dispersion binds, as it does a large adsorbed molecule, far too high. The methods' agreement is therefore also counted without it. A value “on a cluster” is a hybrid's on the slab, corrected to the named method on a cluster that is cut from it, and so isn't independent of that hybrid's."}], "members": [{"member": "Cl₂", "note": "Its own record lists a doubt. A search for the etchant's first reaction there has a record of its own.", "r²SCAN+rVV10": -0.27, "HSE06-D3(BJ)": -0.26, "rev-vdW-DF2": -0.27, "RPBE": 0.08}, {"member": "HF", "note": "Its own record lists a doubt.", "r²SCAN+rVV10": -0.28, "HSE06-D3(BJ)": -0.19, "rev-vdW-DF2": -0.18, "RPBE": 0.24, "ωB97M-V on a cluster": -0.23}, {"member": "H₂O", "r²SCAN+rVV10": -0.32, "HSE06-D3(BJ)": -0.3, "rev-vdW-DF2": -0.24, "RPBE": 0.32, "ωB97M-V on a cluster": -0.32}], "agreement": {"margin": 0.03, "all methods but RPBE and ωB97M-V on a cluster": {"on_each_member's_sign": {"agree": 3, "disagree": 0}, "on_each_pair's_order": {"agree": 1, "disagree": 0, "too_close_to_tell": 2}}, "all methods": {"on_each_member's_sign": {"agree": 0, "disagree": 3}, "on_each_pair's_order": {"agree": 0, "disagree": 2, "too_close_to_tell": 1}}, "HSE06-D3(BJ) against r²SCAN+rVV10": {"on_each_member's_sign": {"agree": 3, "disagree": 0}, "on_each_pair's_order": {"agree": 2, "disagree": 0, "too_close_to_tell": 1}, "mean_difference": 0.04, "mean_absolute_difference_as_percent_of_the_mean_size": 13.8, "mean_absolute_difference_in_changes_between_members_as_percent_of_their_mean_size": 160.0}, "rev-vdW-DF2 against r²SCAN+rVV10": {"on_each_member's_sign": {"agree": 3, "disagree": 0}, "on_each_pair's_order": {"agree": 1, "disagree": 0, "too_close_to_tell": 2}, "mean_difference": 0.06, "mean_absolute_difference_as_percent_of_the_mean_size": 20.7, "mean_absolute_difference_in_changes_between_members_as_percent_of_their_mean_size": 200.0}, "RPBE against r²SCAN+rVV10": {"on_each_member's_sign": {"agree": 0, "disagree": 3}, "on_each_pair's_order": {"agree": 0, "disagree": 2, "too_close_to_tell": 1}, "mean_difference": 0.503, "mean_absolute_difference_as_percent_of_the_mean_size": 173.6, "mean_absolute_difference_in_changes_between_members_as_percent_of_their_mean_size": 580.0}, "ωB97M-V on a cluster against r²SCAN+rVV10": {"on_each_member's_sign": {"agree": 2, "disagree": 0}, "on_each_pair's_order": {"agree": 1, "disagree": 0}, "mean_difference": 0.025, "mean_absolute_difference_as_percent_of_the_mean_size": 8.3, "mean_absolute_difference_in_changes_between_members_as_percent_of_their_mean_size": 125.0}}}, {"quantity": "the reaction energy, in eV", "methods_and_checks": [{"for": ["Cl₂"], "about": "Plane-wave PAW DFT on slabs in the DFT code, with no zero-point terms. A learned potential proposed the structures, r²SCAN+rVV10 converged them, and any other method is a single point on those. Where 17 saddles from the same search were set against experiments, mostly for small molecules on silicon and metals, r²SCAN+rVV10's energy from the gas was off by 0.38 eV on average (70% of their mean size), and too low in 16. Against seven measured activation energies of eliminations from silanes, halodisilanes and germanes in the gas, r²SCAN+rVV10 with zero-point terms was off by 0.18 eV on average (8%), and missed our mark on the changes between like reactions (0.28 eV off, or about 100% of their mean size). On those molecules ωB97M-V (7%) and CCSD(T) (5%) met our marks. The highest step of one atom's removal didn't predict the measured activation energies of eight whole etches of Si and SiO₂, and missed our mark. Three of those, all by halogens or their atoms, had a stage for which no path to a stable product was found, and the other five were off by 0.8 eV on average (about 80%). RPBE has no dispersion term, so can put a state that dispersion binds, as it does a large adsorbed molecule, far too high. The methods' agreement is therefore also counted without it."}, {"for": ["HF", "H₂O"], "about": "Plane-wave PAW DFT on slabs in the DFT code, with no zero-point terms. A learned potential proposed the structures, r²SCAN+rVV10 converged them, and any other method is a single point on those. Where 17 saddles from the same search were set against experiments, mostly for small molecules on silicon and metals, r²SCAN+rVV10's energy from the gas was off by 0.38 eV on average (70% of their mean size), and too low in 16. Against seven measured activation energies of eliminations from silanes, halodisilanes and germanes in the gas, r²SCAN+rVV10 with zero-point terms was off by 0.18 eV on average (8%), and missed our mark on the changes between like reactions (0.28 eV off, or about 100% of their mean size). On those molecules ωB97M-V (7%) and CCSD(T) (5%) met our marks. The highest step of one atom's removal didn't predict the measured activation energies of eight whole etches of Si and SiO₂, and missed our mark. Three of those, all by halogens or their atoms, had a stage for which no path to a stable product was found, and the other five were off by 0.8 eV on average (about 80%). RPBE has no dispersion term, so can put a state that dispersion binds, as it does a large adsorbed molecule, far too high. The methods' agreement is therefore also counted without it. A value “on a cluster” is a hybrid's on the slab, corrected to the named method on a cluster that is cut from it, and so isn't independent of that hybrid's."}], "members": [{"member": "Cl₂", "note": "Its own record lists a doubt. A search for the etchant's first reaction there has a record of its own. It's to the lowest product found. The first search's product gives -0.41 eV in r²SCAN+rVV10. In the lowest product one of the etchant's atoms bridges two others.", "r²SCAN+rVV10": -0.77, "HSE06-D3(BJ)": -0.78, "rev-vdW-DF2": -0.81, "RPBE": 0.49}, {"member": "HF", "note": "Its own record lists a doubt. It's to the lowest product found. The path's own is +0.75 eV in r²SCAN+rVV10. ", "r²SCAN+rVV10": -0.1, "HSE06-D3(BJ)": 0.12, "rev-vdW-DF2": 0.02, "RPBE": 0.61, "ωB97M-V on a cluster": -0.06}, {"member": "H₂O", "note": "It's to the lowest product found. The path's own is +1.09 eV in r²SCAN+rVV10. ", "r²SCAN+rVV10": 0.34, "HSE06-D3(BJ)": 0.49, "rev-vdW-DF2": 0.46, "RPBE": 1.12, "ωB97M-V on a cluster": 0.35}], "agreement": {"margin": 0.03, "all methods but RPBE and ωB97M-V on a cluster": {"on_each_member's_sign": {"agree": 2, "disagree": 1}, "on_each_pair's_order": {"agree": 3, "disagree": 0}}, "all methods": {"on_each_member's_sign": {"agree": 1, "disagree": 2}, "on_each_pair's_order": {"agree": 3, "disagree": 0}}, "HSE06-D3(BJ) against r²SCAN+rVV10": {"on_each_member's_sign": {"agree": 2, "disagree": 1}, "on_each_pair's_order": {"agree": 3, "disagree": 0}, "mean_difference": 0.12, "mean_absolute_difference_as_percent_of_the_mean_size": 31.4, "mean_absolute_difference_in_changes_between_members_as_percent_of_their_mean_size": 20.7}, "rev-vdW-DF2 against r²SCAN+rVV10": {"on_each_member's_sign": {"agree": 2, "disagree": 0, "too_close_to_tell": 1}, "on_each_pair's_order": {"agree": 3, "disagree": 0}, "mean_difference": 0.0667, "mean_absolute_difference_as_percent_of_the_mean_size": 23.1, "mean_absolute_difference_in_changes_between_members_as_percent_of_their_mean_size": 14.4}, "RPBE against r²SCAN+rVV10": {"on_each_member's_sign": {"agree": 1, "disagree": 2}, "on_each_pair's_order": {"agree": 3, "disagree": 0}, "mean_difference": 0.917, "mean_absolute_difference_as_percent_of_the_mean_size": 227.3, "mean_absolute_difference_in_changes_between_members_as_percent_of_their_mean_size": 49.5}, "ωB97M-V on a cluster against r²SCAN+rVV10": {"on_each_member's_sign": {"agree": 2, "disagree": 0}, "on_each_pair's_order": {"agree": 1, "disagree": 0}, "mean_difference": 0.025, "mean_absolute_difference_as_percent_of_the_mean_size": 11.4, "mean_absolute_difference_in_changes_between_members_as_percent_of_their_mean_size": 6.8}}}]}